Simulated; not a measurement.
{"formula": "HfPd2Zn3", "space_group": "P4mm", "property": "magnetic ground state among collinear orders", "method": {"name": "r²SCAN", "program": "dft", "known_error": "On metals with no moment on V to Ni or in an f shell in our tests, it told rightly whether a magnet has a net moment or is an antiferromagnet in 4 of 7, gave moments to 7 of 18 that have no magnetic order, and made weak magnets' moments several times too large. Its competing phases and elements may have used any of our builds. Put on one zero, their energies agreed within 0.13 meV per atom in nine of ten, but about one magnetic run in fifty ended in another state."}, "notes": ["The moments are spins alone, and a site's is that within a sphere whose radius is about 0.4 of its atom's shortest bond.", "The values with spin–orbit coupling rest on a further run, with no atom moved and the spins started along c. All the others leave it out.", "The polarisation is averaged over about 0.1 eV.", "r²SCAN can give a metal moments that are too large, or that the real one lacks, and can choose the wrong order."], "caution": "Some of these results are doubtful; see the notes after them.", "structure": {"cell": {"a": 3.201, "c": 8.98}, "sites": [["Hf", "1a", 0, 0, 0], ["Pd", "1a", 0, 0, 0.3489], ["Pd", "1b", 0.5, 0.5, 0.8131], ["Zn", "1a", 0, 0, 0.6566], ["Zn", "1b", 0.5, 0.5, 0.1967], ["Zn", "1b", 0.5, 0.5, 0.5002]], "relaxed_in": "r²SCAN", "starting_structure": "a calculated one from the Open Quantum Materials Database"}, "values": {"magnetic_order": "ferromagnetic", "kind_of_order_is_decided_in_this_method": false, "net_moment_μB_per_formula_unit": 0.47, "magnetisation_T": 0.06, "site_moments_μB": {"Hf": 0.23}, "spin_polarisation_at_fermi_level_percent": 0, "with_spin_orbit": {"sizes_of_spin_moments_μB": {"Hf": 0.23}, "net_spin_moment_μB_per_formula_unit": 0.48}, "without_it_on_the_same_k_points": {"sizes_of_spin_moments_μB": {"Hf": 0.23}, "net_spin_moment_μB_per_formula_unit": 0.48}, "list_of_orders": [{"order": "spins opposed in all of the Hf–Hf pairs at 8.92 Å", "energy_meV_per_magnetic_atom": -1.0}, {"order": "parallel spins", "energy_meV_per_magnetic_atom": 0}, {"order": "no moments", "energy_meV_per_magnetic_atom": 25}]}, "ground_state": {"method": "r²SCAN", "program": "dft", "energy_above_hull_meV_per_atom": 86}, "notes_on_the_results": {"notes": ["By their coarse meshes of k-points, the list's energies can be several meV off.", "The magnetic order is undecided, since the lowest states are too close to rank with confidence. One of them has opposed spins and no net moment, and the values are for another.", "This is the lowest state found from seven collinear starts. The list's distances and energies, per Hf, are from rougher runs with fewer k-points, on the structure relaxed from parallel spins. With the two compared states relaxed and with the full k-points, the best other state lies 1.0 meV per Hf higher."]}}